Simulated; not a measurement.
{"reaction": "In(NiPr2)3 → InH(NiPr2)2 + iPrN=CMe2", "what": "β-Hydride elimination from NiPr2 in tris(diisopropylamido)indium, in the gas", "ligands": {"NiPr2": "diisopropylamido"}, "about": "Each species is calculated as one uncharged molecule in vacuum, in its lowest form found, whatever its form in a real solid, liquid or vapour. Molecules are chosen to fill series, and some have never been made.", "series": ["β-Hydride elimination from NiPr2 in M(NiPr2)3, in the gas", "β-Hydride elimination from X in InX3, in the gas", "β-Hydride elimination from NiPr2 in In(NiPr2)Z2, in the gas"], "method": {"program": "The DFT code, in Gaussian basis sets, with all electrons and scalar relativity (X2C).", "structures": "Shapes, conformers and spins were searched with the learned potential OrbMol-v2. The lowest few of each spin were then relaxed in PBE0-D3(BJ), which also gave the harmonic vibrations. That used x2c-TZVPPall on C and H, and the energies' basis on other atoms.", "energies": "Single points on those structures, each with a search for lower electronic states, in x2c-TZVPPall (quadruple zeta from K on) with added diffuse functions, and with no counterpoise correction. Open shells are unrestricted, and so is a singlet where that lowers it. Each species has the spin that is lowest in ωB97M-V, which is the main method. ωB97M(2) is a double hybrid.", "thermal_terms": "An ideal gas at 1 bar, of rigid rotors with PBE0-D3(BJ)'s unscaled harmonic vibrations. The entropy of modes under about 100 cm⁻¹ is damped by Grimme's formula. Only one conformer counts, so entropies and free energies of floppy molecules are rough. All the methods share these terms, and the spin–orbit shift.", "charges_and_bond_orders": "Intrinsic charges and spin populations come from the DFT code's own form of intrinsic atomic orbitals, and bond orders are Wiberg–Mayer indices in similar orbitals.", "spin_orbit_coupling": "Its shift is that of self-consistent two-component PBE0, in a triple-zeta basis with spin–orbit core potentials on heavy atoms. A light degenerate radical has its first-order lowering instead, and a free F, Cl or Br atom has its hydride's shift plus that lowering (an atom's from the DFT code's built-in PBE atom)."}, "check_against_measurements": "This kind of step is unchecked, as the check had no such case. On 16 measured enthalpies of reductive elimination (of H2, CH4, SiH4 or a halogen, mostly from groups 13 and 14), ωB97M-V is off by a mean of 11 kJ/mol (3.7%), and passes the marks that were set beforehand.", "check_of_the_search": "Of 139 random reactions that were searched again, with 2.5 times the effort and other random starts, 0 of 263 species and 2 of 32 saddles came out over 4 kJ/mol lower. The largest fall in a barrier was 41 kJ/mol (13%). The reaction enthalpies moved by a mean of 0.1 kJ/mol (0.04%). That leaves out 1 whose repeat hadn't ended.", "products_less_reactants": {"enthalpy_at_298_K_kJ_per_mol": {"ωB97M-V": 67.5, "PBE0-D3(BJ)": 68.5, "r²SCAN-D4": 59.3, "ωB97M(2)": 66.5}, "agreement": "The 4 values agree on its sign. They span 9 kJ/mol, or 14% of ωB97M-V's.", "its_parts_kJ_per_mol": {"ωB97M-V electronic energy": 86.4, "spin–orbit shift": -0.1, "PBE0-D3(BJ) zero-point energy": -20.4, "heating to 298 K": 1.7}, "PBE0-D3(BJ)_entropy_at_298_K_J_per_mol_K": 220, "ωB97M-V_Gibbs_energy_at_1_bar_kJ_per_mol": {"298 K": 2, "500 K": -44, "700 K": -90}, "D3(BJ)_dispersion's_part_of_PBE0's_value_kJ_per_mol": 40.6}, "barrier": {"path": "One step, in the reactant's spin, in which a hydrogen moves from the ligand's β carbon to the centre, through a four-membered ring. No other mechanism was searched, and one may be faster.", "search": "It's the lowest found in 48 tries with the learned potential OrbMol-v2, refined in PBE0-D3(BJ). Only the potential's own saddle, which lies close by, was followed downhill to both sides.", "check_against_measurements": "This reaction counts as unchecked, as the check had too few cases like it. A check on 9 measured activation energies (of β-hydride elimination from alkyls of B, Al and Ga, and of the decay of SiH4, Si2H6 and GeH4) missed its marks, as only 5 gave a saddle in PBE0. With ωB97M-V added for such saddles, 9 of the same cases give one, and ωB97M-V is off by a mean of 10 kJ/mol (6.3%), and most on Si2H6, whose saddle lies under its products. Its changes between like molecules are 83% off, and too few are clear for a verdict.", "from_the_separate_reactants_to_the_saddle_without_tunnelling": {"enthalpy_at_298_K_kJ_per_mol": {"ωB97M-V": 130.4, "PBE0-D3(BJ)": 126.5, "r²SCAN-D4": 114.0, "ωB97M(2)": 130.3}, "agreement": "The 4 values agree on its sign. They span 16 kJ/mol, or 13% of ωB97M-V's.", "its_parts_kJ_per_mol": {"ωB97M-V electronic energy": 146.7, "spin–orbit shift": 0.0, "PBE0-D3(BJ) zero-point energy": -14.4, "heating to 298 K": -1.9}, "PBE0-D3(BJ)_entropy_at_298_K_J_per_mol_K": -17, "ωB97M-V_Gibbs_energy_at_1_bar_kJ_per_mol": {"298 K": 135, "500 K": 137, "700 K": 138}, "D3(BJ)_dispersion's_part_of_PBE0's_value_kJ_per_mol": -3.4}, "saddle_in_PBE0-D3(BJ)": {"imaginary_wavenumber_cm⁻¹": 804, "breaking": [{"bond": "C–H", "length_Å": 1.642, "order": 0.31}, {"bond": "In–N", "length_Å": 2.246, "order": 0.47}], "forming": [{"bond": "In–H", "length_Å": 1.909, "order": 0.46}], "moving_hydrogen's_intrinsic_charge_e": -0.17, "centre's_intrinsic_charge_e": 0.89, "atoms_Å": "In 0.000 0.000 0.000; C 0.228 3.379 -0.591; C 1.324 2.474 -1.147; C 1.027 2.095 -2.587; N 1.593 1.296 -0.329; C 2.513 1.573 0.770; C 2.533 0.454 1.793; C 3.938 1.772 0.253; H 0.415 3.628 0.456; H 0.156 4.314 -1.151; H -0.744 2.880 -0.656; H 2.246 3.066 -1.160; H 1.831 1.481 -2.994; H 0.915 2.986 -3.208; H 0.093 1.532 -2.649; H 2.217 2.496 1.301; H 1.554 0.291 2.248; H 2.867 -0.478 1.331; H 3.231 0.687 2.599; H 4.610 2.032 1.074; H 4.294 0.848 -0.208; H 4.006 2.566 -0.490; C -0.868 1.469 3.039; C -1.786 0.445 2.374; C -2.787 1.137 1.465; N -1.081 -0.612 1.662; C -0.613 -1.690 2.521; C 0.388 -2.580 1.809; C -1.778 -2.557 2.998; H -1.437 2.188 3.633; H -0.309 2.031 2.284; H -0.148 0.984 3.701; H -2.365 -0.032 3.174; H -3.356 1.892 2.012; H -3.480 0.414 1.034; H -2.284 1.648 0.637; H -0.113 -1.283 3.419; H 0.690 -3.407 2.454; H 1.294 -2.036 1.535; H -0.043 -2.992 0.894; H -2.240 -3.056 2.143; H -2.549 -1.974 3.504; H -1.431 -3.321 3.698; C 1.116 -3.024 -3.241; C 1.229 -1.802 -2.337; C 2.471 -1.926 -1.472; N 0.056 -1.691 -1.476; C -1.102 -1.195 -1.964; C -1.303 -0.837 -3.412; C -2.354 -1.702 -1.298; H 0.253 -2.971 -3.904; H 1.016 -3.923 -2.630; H 2.010 -3.127 -3.862; H 1.355 -0.910 -2.967; H 2.362 -2.762 -0.778; H 2.636 -1.007 -0.907; H 3.354 -2.103 -2.089; H -1.274 0.331 -1.383; H -1.533 -1.752 -3.966; H -2.153 -0.164 -3.513; H -0.427 -0.376 -3.863; H -3.209 -1.064 -1.523; H -2.230 -1.770 -0.217; H -2.543 -2.706 -1.690"}}, "rates": {"method": "Transition-state theory for this one path, with no tunnelling or recrossing. It's capped where the step or its reverse would outrun the collisions of hard spheres 5 Å across. It's the forward rate alone, in the high-pressure limit, so a small molecule at a reactor's pressure can be far slower, and a surface far faster. The rates aren't checked against measurements, and an error of 10 kJ/mol changes one 8-fold at 300 °C. The methods share their entropies, whose error can be tenfold too, and isn't in the spread.", "200 °C": {"log10_of_the_rate_per_s": {"ωB97M-V": -2.1, "PBE0-D3(BJ)": -1.7, "r²SCAN-D4": -0.3, "ωB97M(2)": -2.1}, "spread_across_methods_in_powers_of_ten": 1.8, "in_ωB97M-V": {"set_by": "the saddle", "ΔH_kJ_per_mol": 130, "log10_of_the_prefactor_of_exp(−ΔH/RT)_per_s": 12.3}}, "300 °C": {"log10_of_the_rate_per_s": {"ωB97M-V": 0.5, "PBE0-D3(BJ)": 0.9, "r²SCAN-D4": 2.0, "ωB97M(2)": 0.6}, "spread_across_methods_in_powers_of_ten": 1.5, "in_ωB97M-V": {"set_by": "the saddle", "ΔH_kJ_per_mol": 130, "log10_of_the_prefactor_of_exp(−ΔH/RT)_per_s": 12.4}}, "400 °C": {"log10_of_the_rate_per_s": {"ωB97M-V": 2.4, "PBE0-D3(BJ)": 2.7, "r²SCAN-D4": 3.7, "ωB97M(2)": 2.5}, "spread_across_methods_in_powers_of_ten": 1.3, "in_ωB97M-V": {"set_by": "the saddle", "ΔH_kJ_per_mol": 130, "log10_of_the_prefactor_of_exp(−ΔH/RT)_per_s": 12.5}}}, "species": [{"species": "In(NiPr2)3", "name": "tris(diisopropylamido)indium", "formula": "C18H42InN3", "spin": "singlet", "starts_relaxed": {"by the learned potential": 72, "by DFT, until clearly higher": 2}, "in_PBE0-D3(BJ)": {"bonds_to_the_centre": [{"ligand": "NiPr2", "count": 1, "distances_Å": {"In–N": 2.063}, "bond_order": 0.79, "relaxed_force_constant_N_per_m": 221, "ligand's_intrinsic_charge_e": -0.32}, {"ligand": "NiPr2", "count": 2, "distances_Å": {"In–N": 2.047}, "bond_order": 0.85, "relaxed_force_constant_N_per_m": 250, "ligand's_intrinsic_charge_e": -0.32}], "angles_degrees": {"N–In–N": [116, 120, 124]}, "centre's_charge_e": {"intrinsic": 0.97, "Bader": 1.64}, "dipole_moment_D": 0.32, "highest_filled_level_eV": -5.42, "orbital_gap_eV": 5.18, "zero_point_energy_kJ_per_mol": 1529.2, "entropy_at_298_K_J_per_mol_K": 797, "strongest_harmonic_infrared_bands_[cm⁻¹,km/mol]": [[1219, 122], [1230, 250], [3043, 135], [3117, 312], [3126, 158]], "atoms_Å": "In 0.000 0.000 0.000; C 1.390 4.043 -0.582; C 1.182 2.617 -1.083; C -0.147 2.531 -1.813; N 1.233 1.653 0.000; C 2.459 1.626 0.777; C 2.401 0.521 1.815; C 3.723 1.464 -0.065; H 2.372 4.179 -0.126; H 1.310 4.753 -1.408; H 0.633 4.292 0.166; H 1.967 2.419 -1.833; H -0.328 1.524 -2.203; H -0.162 3.207 -2.669; H -0.974 2.809 -1.155; H 2.555 2.573 1.332; H 1.510 0.599 2.439; H 2.402 -0.465 1.330; H 3.276 0.548 2.466; H 4.609 1.447 0.574; H 3.688 0.527 -0.627; H 3.848 2.279 -0.779; C -1.170 1.278 3.464; C -1.955 0.768 2.256; C -2.264 1.921 1.320; N -1.287 -0.316 1.560; C -1.461 -1.610 2.195; C -0.281 -2.530 1.937; C -2.771 -2.286 1.797; H -1.763 1.979 4.058; H -0.269 1.798 3.129; H -0.869 0.457 4.116; H -2.917 0.382 2.625; H -2.832 2.703 1.829; H -2.843 1.580 0.459; H -1.333 2.376 0.968; H -1.499 -1.447 3.283; H -0.431 -3.506 2.403; H 0.641 -2.101 2.337; H -0.147 -2.698 0.864; H -2.745 -2.581 0.747; H -3.616 -1.607 1.934; H -2.957 -3.180 2.398; C 2.109 -2.311 -1.633; C 0.976 -1.656 -2.414; C 1.497 -0.457 -3.199; N -0.139 -1.329 -1.543; C -1.432 -1.910 -1.870; C -1.987 -1.404 -3.200; C -1.439 -3.437 -1.834; H 1.755 -3.201 -1.113; H 2.499 -1.616 -0.882; H 2.943 -2.590 -2.282; H 0.623 -2.391 -3.147; H 1.878 0.308 -2.518; H 0.703 -0.011 -3.800; H 2.314 -0.744 -3.866; H -2.124 -1.572 -1.090; H -1.346 -1.701 -4.034; H -2.984 -1.810 -3.391; H -2.053 -0.315 -3.199; H -2.448 -3.822 -2.002; H -1.090 -3.806 -0.869; H -0.797 -3.861 -2.610"}}, {"species": "InH(NiPr2)2", "name": "bis(diisopropylamido)hydridoindium", "formula": "C12H29InN2", "spin": "singlet", "starts_relaxed": {"by the learned potential": 48, "by DFT, until clearly higher": 2}, "in_PBE0-D3(BJ)": {"bonds_to_the_centre": [{"ligand": "H", "count": 1, "distances_Å": {"In–H": 1.71}, "bond_order": 0.91, "relaxed_force_constant_N_per_m": 196, "ligand's_intrinsic_charge_e": -0.17}, {"ligand": "NiPr2", "count": 1, "distances_Å": {"In–N": 2.067}, "bond_order": 0.8, "relaxed_force_constant_N_per_m": 225, "ligand's_intrinsic_charge_e": -0.33}, {"ligand": "NiPr2", "count": 1, "distances_Å": {"In–N": 2.032}, "bond_order": 0.92, "relaxed_force_constant_N_per_m": 269, "ligand's_intrinsic_charge_e": -0.32}], "angles_degrees": {"H–In–N": [123, 124], "N–In–N": [113]}, "centre's_charge_e": {"intrinsic": 0.81, "Bader": 1.43}, "dipole_moment_D": 0.53, "highest_filled_level_eV": -5.52, "orbital_gap_eV": 4.92, "zero_point_energy_kJ_per_mol": 1034.2, "entropy_at_298_K_J_per_mol_K": 631, "strongest_harmonic_infrared_bands_[cm⁻¹,km/mol]": [[1230, 216], [1842, 162], [3108, 118], [3120, 154], [3128, 138]], "atoms_Å": "In 0.000 0.000 0.000; H -1.093 0.943 0.915; C -0.067 -1.746 -3.445; C -0.569 -0.391 -2.951; C -1.938 -0.545 -2.315; N 0.328 0.267 -2.024; C 1.662 0.568 -2.503; C 1.639 1.423 -3.766; C 2.436 1.295 -1.417; H 0.036 -2.441 -2.607; H -0.762 -2.181 -4.168; H 0.906 -1.662 -3.932; H -0.706 0.252 -3.833; H -2.659 -0.960 -3.021; H -1.900 -1.247 -1.468; H -2.318 0.414 -1.960; H 2.230 -0.349 -2.744; H 1.176 0.903 -4.606; H 1.078 2.344 -3.586; H 2.655 1.687 -4.066; H 1.933 2.231 -1.157; H 3.449 1.534 -1.744; H 2.534 0.681 -0.514; C 1.607 -0.666 3.101; C 1.099 -1.810 2.231; C -0.295 -2.243 2.673; N 1.141 -1.470 0.818; C 1.998 -2.278 -0.033; C 3.473 -2.193 0.352; C 1.545 -3.734 -0.118; H 2.618 -0.381 2.809; H 0.962 0.212 2.987; H 1.612 -0.936 4.160; H 1.768 -2.663 2.393; H -0.644 -3.083 2.072; H -1.006 -1.420 2.552; H -0.308 -2.538 3.725; H 1.906 -1.860 -1.041; H 4.091 -2.751 -0.355; H 3.653 -2.612 1.345; H 3.811 -1.155 0.359; H 2.167 -4.297 -0.817; H 0.508 -3.791 -0.455; H 1.610 -4.229 0.854"}}, {"species": "iPrN=CMe2", "name": "N-isopropyl-2-propanimine", "formula": "C6H13N", "smiles": "CC(C)=NC(C)C", "spin": "singlet"}], "run_times": ["search over shapes, conformers and spins, with the learned potential OrbMol-v2, 3 runs (20 to 64 atoms): 51 to 2,072 s each on 4 vCPUs (AMD EPYC).", "PBE0-D3(BJ) relaxations and vibrations, in the DFT code (64 atoms): 1,642 s on 32 vCPUs (AMD EPYC).", "single points in four functionals, with PBE0's charges and bond orders, in the DFT code, 2 runs (64 atoms): 408 to 512 s each on 32 vCPUs (AMD EPYC).", "PBE0-D3(BJ) relaxations and vibrations, in the DFT code (44 atoms): 710 s on 16 vCPUs (AMD EPYC).", "single points in four functionals, with PBE0's charges and bond orders, in the DFT code (44 atoms): 401 s on 16 vCPUs (AMD EPYC).", "PBE0-D3(BJ) relaxations and vibrations, in the DFT code (20 atoms): 37 s on 8 vCPUs (AMD EPYC).", "single points in four functionals, with PBE0's charges and bond orders, in the DFT code (20 atoms): 65 s on 8 vCPUs (AMD EPYC).", "PBE0 single points without and with spin–orbit coupling, in the DFT code, 2 runs (64 atoms): 44 to 62 s each on 32 vCPUs (AMD EPYC).", "PBE0 single points without and with spin–orbit coupling, in the DFT code (44 atoms): 54 s on 16 vCPUs (AMD EPYC).", "PBE0 single points without and with spin–orbit coupling, in the DFT code (20 atoms): 14 s on 4 vCPUs (AMD EPYC).", "search for the saddle point, with the learned potential OrbMol-v2 (64 atoms): 3,500 s on 4 vCPUs (AMD EPYC).", "PBE0-D3(BJ) saddle search and vibrations, in the DFT code (64 atoms): 831 s on 32 vCPUs (AMD EPYC)."]}